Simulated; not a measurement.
{"material": "amorphous Zn₆₀Si₂₀W₂₀ oxide", "nominal_atomic_percent": {"O": 61.54, "Si": 7.69, "W": 7.69, "Zn": 23.08}, "how_its_cells_were_made": "The learned potential PET-MAD-S 1.6 cooled 6 melts of about 104 atoms (starting temperature 2300 to 2600 K) at 50 to 58 K/ps, with its pressure corrected to DFT's, to 45% of their starting temperature, and then to 300 K in a few ps. VASP, in r²SCAN+rVV10 without spin, then relaxed each glass's atoms and volume at 0 K. Springs kept the hot anions from pairing. So fast a quench leaves more disorder than a real glass has, and the composition may really crystallise or unmix.", "cell": "Number 4 of 6. One cell's values scatter about the glass's.", "atoms_in_the_cell": {"O": 64, "Si": 8, "W": 8, "Zn": 24}, "structure": {"method": "A learned potential's quench, last relaxed in r²SCAN+rVV10 by our DFT code.", "cubic_cell_side_angstrom": 11.02, "positions_angstrom": {"O": [[7.47, 9.84, 0.58], [6.72, 11.01, 2.85], [7.14, 0.58, 9.13], [3.02, 3.22, 1.66], [9.56, 9.61, 9.92], [2.62, 7.11, 5.78], [2.74, 0.03, 7.14], [2.17, 10.49, 2.64], [9.65, 5.91, 2.19], [1.4, 9.28, 8.65], [6.65, 6.52, 1.89], [7.0, 3.16, 8.56], [8.43, 10.23, 5.26], [1.08, 5.43, 1.63], [7.39, 4.45, 6.14], [2.08, 9.13, 0.33], [4.65, 7.4, 10.78], [0.42, 7.11, 3.73], [0.35, 9.41, 6.35], [3.04, 7.24, 8.58], [4.96, 9.51, 7.95], [1.83, 3.1, 9.13], [7.07, 8.65, 9.3], [7.75, 4.52, 0.53], [5.35, 4.34, 1.59], [10.67, 4.46, 10.15], [4.04, 10.51, 10.5], [3.14, 5.15, 10.43], [4.49, 9.03, 1.95], [7.48, 4.32, 3.19], [4.98, 11.01, 4.91], [1.31, 2.01, 3.55], [9.0, 0.6, 1.76], [0.01, 8.02, 1.38], [5.9, 5.23, 9.78], [8.96, 7.24, 4.91], [8.83, 1.58, 7.49], [10.36, 4.03, 4.97], [9.72, 1.82, 10.54], [2.63, 2.8, 6.43], [5.58, 6.88, 8.02], [8.65, 9.12, 2.85], [4.68, 5.2, 5.05], [6.24, 1.4, 6.69], [5.27, 2.58, 3.56], [8.6, 6.01, 8.6], [4.04, 0.77, 1.73], [0.3, 6.76, 9.62], [10.16, 3.0, 1.88], [1.97, 4.63, 4.32], [8.4, 1.98, 4.67], [11.01, 6.44, 6.99], [5.68, 2.11, 0.36], [0.52, 0.87, 1.31], [7.15, 8.43, 6.74], [0.19, 0.62, 8.68], [0.33, 1.12, 6.07], [10.89, 10.79, 3.7], [10.38, 3.95, 7.76], [4.13, 4.61, 8.02], [3.48, 6.7, 2.97], [8.51, 7.49, 0.05], [4.32, 1.73, 8.65], [6.35, 8.28, 4.09]], "Si": [[7.95, 10.42, 2.04], [1.0, 0.59, 2.87], [6.84, 4.91, 1.86], [10.08, 1.56, 1.06], [0.11, 6.62, 2.2], [7.25, 1.69, 7.91], [6.13, 8.4, 8.01], [8.18, 8.95, 10.44]], "W": [[10.32, 5.62, 8.5], [4.22, 6.23, 9.5], [7.81, 8.58, 5.05], [3.3, 10.1, 1.15], [3.17, 5.95, 4.55], [4.62, 2.54, 1.89], [3.24, 3.03, 8.06], [0.97, 10.84, 7.22]], "Zn": [[0.98, 2.92, 5.32], [10.92, 2.59, 9.16], [9.68, 4.54, 0.76], [9.23, 0.39, 9.2], [9.71, 0.64, 5.07], [5.48, 0.65, 10.04], [1.37, 3.72, 2.57], [4.83, 7.07, 1.68], [10.51, 5.96, 5.07], [8.39, 7.39, 2.01], [0.34, 8.7, 10.33], [6.45, 4.94, 7.69], [10.8, 8.98, 3.18], [8.93, 3.28, 6.31], [3.29, 9.38, 8.98], [6.25, 4.05, 4.71], [1.46, 7.81, 7.25], [1.32, 5.37, 10.72], [9.15, 3.37, 3.55], [4.72, 0.1, 6.75], [7.44, 6.2, 10.25], [5.25, 9.86, 3.55], [6.63, 1.06, 4.68], [6.55, 3.43, 10.35]]}}, "density": {"method": "The volume that VASP's r²SCAN+rVV10 gave after the learned potential's quench.", "known_error": "It was 4% from the measured density (root mean square) in 45 oxide glasses and dense films.", "g_per_cm3": 5.32}, "thermal_conductivity": {"method": "Calculated by the harmonic theory of Allen and Feldman, in r²SCAN+rVV10 without spin, by our plane-wave PAW DFT code. That relaxed the cell's atoms again at its volume, to 0.003 eV/Å, and found its force constants by perturbation theory, at 500 eV and Γ. They were interpolated to 4×4×4 wavevectors, with the long-ranged forces of the Born charges. A mode's diffusivity sums its couplings to the others by the heat flux, and we gave that sum's delta function a Gaussian's standard deviation of 1 meV, which is four spacings of the lower half of the modes. The modes have Bose–Einstein statistics, and the structure is frozen at every temperature. Anharmonicity, the long free paths of sound waves, any electrons' heat and a film's interfaces are left out.", "known_error": "It usually reads low, and it failed its check on films. For about 55 bulk oxide glasses at room temperature, it gave a median 0.8 of the measured value, and 0.65 to 1.1 for eight in ten. About a quarter of those were measured as diffusivities, which we multiplied by our own heat capacities. For 19 oxide and nitride films the median was 0.8 too, but that range was 0.5 to 1.6, and it predicted the changes between one laboratory's films no better than assuming none. In–Zn and In–Ga–Zn oxides read 0.45 to 0.75, and no oxide of Hf or Zr could be checked. Other temperatures are nearly unchecked, and the cold values can be much lower still, as Si₃N₄'s was at 100 K.", "at_300_k_w_per_m_k": 0.641, "along_x_y_and_z_at_300_k_w_per_m_k": [0.604, 0.656, 0.662], "by_temperature_w_per_m_k": {"100 K": 0.401, "150 K": 0.505, "200 K": 0.568, "250 K": 0.61, "300 K": 0.641, "400 K": 0.68, "500 K": 0.703, "600 K": 0.718}}, "dielectric_response": {"method": "Perturbation theory in r²SCAN+rVV10 by our DFT code, on a shifted 2×2×2 mesh, with the ions' part from the harmonic modes at Γ. One soft mode can dominate that part in a cell.", "known_error": "These weren't themselves checked against measurements. In 356 oxide cells both constants were a median 2% above those of a method in VASP, whose static constant erred by about 25% against measured oxides. That one was 1.6 to 1.8 times too high for five of nine films with much La or Zr, and only 0.4 to 0.6 of the four highest measured constants, those of Nb₂O₅, SrTa₂O₆, LaLuO₃ and a bismuth borate.", "electronic_dielectric_constant": 3.49, "static_dielectric_constant": 10.6, "mean_born_charges_e": {"O": -1.88, "Si": 3.29, "W": 4.86, "Zn": 2.29}}, "run_times": ["r²SCAN+rVV10 relaxation, perturbation theory with a field and Allen–Feldman sums in our DFT code (104 atoms): 610 s on 16 vCPUs (AMD EPYC)."]}